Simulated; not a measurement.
{"title": "C₂H₅* → C₂H₅(g), at a surface Al atom on AlAs(110)", "sort": "desorption of a radical", "process": "epitaxy on AlAs from the vapour, or its doping, pretreatment or contamination", "equation": "C₂H₅* → C₂H₅(g)", "surface": "AlAs(110): unreconstructed, and the face of cleavage rather than the usual one of growth. It is clean but for the reacting site. The site is two bonded surface atoms (Al and As), of which the first bears C₂H₅ and the second nothing. The step takes place at the first of those two atoms. In the equation, * marks a group on the surface.", "series": [{"series": "desorption of a radical, as the reaction changes (crystal: AlAs; face: (110); cover of the other sites: none; other atom's group: nothing; at a surface Al atom)", "what_changes": "the reaction", "here": "C₂H₅* → C₂H₅(g)"}, {"series": "desorption of a radical, as the crystal changes (reaction: C₂H₅* → C₂H₅(g); face: (110); cover of the other sites: none; other atom's group: nothing)", "what_changes": "the crystal", "here": "AlAs, at a surface Al atom"}, {"series": "desorption of a radical, as the face changes (reaction: C₂H₅* → C₂H₅(g); crystal: AlAs; cover of the other sites: none; other atom's group: nothing)", "what_changes": "the face", "here": "(110), at a surface Al atom"}], "method": {"slab": "The slab has 5 atomic layers, and was built at the bulk's r²SCAN+rVV10 lattice constants. Its lowest layer is held, as is the underside's ending of H. The top's reconstruction and cover were chosen, and weren't tested against others. For this record DFT relaxed all but the 24 held atoms of the slab's 79 (Al₃₀As₃₀C₂H₁₇), in a periodic cell of 12.02 by 11.33 Å at 90° (1.36 nm²) that is 25 Å high.", "dft": "Plane-wave PAW DFT in our DFT code, with a cutoff of 510 eV (around which the plane waves fade out), a 2×2 mesh of k-points shifted from Γ by 0.5 and 0.5 of a step, Gaussian smearing of 0.02 eV and a dipole correction. Each gas is one molecule in a box, at the same cutoff. Structures were converged on r²SCAN+rVV10's own forces, to 0.03 eV/Å unless a doubt says otherwise, by our optimiser, in which a learned potential only chooses the next point. Each energy is then a single point with a search for lower electronic states, magnetic ones included. The values in HSE06-D3(BJ), rev-vdW-DF2, RPBE and ωB97M-V are such single points on r²SCAN+rVV10's structures, and not those methods' own minima or saddles. RPBE has no dispersion term, so can put a state that dispersion binds, as it does a large adsorbed molecule, far too high.", "search": "Where a state's sites or forms were searched, that was done with the potential PET-MAD (PET-MAD-S 1.6, learned from r²SCAN without spin), with D3(BJ) added. DFT relaxed the lowest few, and its lowest is given, passing over any that were seen to have split or swapped atoms. A lower form may exist."}, "known_errors": ["Too few measurements were found to check this sort of step. Against the measured barrier to methyl's desorption from GaAs(001), whose face and coverage needn't be ours, r²SCAN+rVV10 was 0.37 eV too low (19% of its size). On the same structures the error was 0.26 eV (13%) in HSE06-D3(BJ), 0.36 eV (18%) in rev-vdW-DF2, 0.74 eV (38%) in RPBE.", "On our structures, mostly of non-metals, VASP's single points repeated 133 of r²SCAN+rVV10's barriers to 0.008 eV on average (1% of their mean size), and 159 reaction energies to 0.012 eV (1%). A finer k-mesh moved such values by under 0.01 eV on average (under 1%), and by 0.17 eV at most.", "Energies are electronic ones, extrapolated to no smearing, with no zero-point, thermal or entropy terms and no spin–orbit coupling. They hold for this slab and coverage, and the slab's size wasn't varied for this case."], "values": [{"quantity": "desorption energy", "definition": "The energy that it takes to break the Al–C bond and carry the radical to the gas, with the surface relaxed before and after. No path between the two was calculated.", "eV": {"r²SCAN+rVV10": 1.26, "HSE06-D3(BJ)": 1.38, "rev-vdW-DF2": 1.36, "RPBE": 0.87}, "agreement": "The slab's 3 methods with dispersion agree on the sign, and span 0.12 eV, or 10% of r²SCAN+rVV10's value. RPBE, without dispersion, has the same sign as r²SCAN+rVV10."}], "states": {"about": "All of these are r²SCAN+rVV10's, unless a key names another method. An atom's number is its place in the cell, and a bonded neighbour is any atom within about 1.3 times the sum of the covalent radii, which at a saddle can be a mere contact. Atoms' moments are Hirshfeld's. A slab's gap and edges are those of the whole thin slab at its k-points, surface states and underside included, so they aren't the material's own. Those points omit Γ, so they can overstate even the slab's gap, and serve only to compare states. Where a molecule has no bound empty level, its LUMO is a state of its box. The dipole is the whole cell's, and is positive where its positive end is on top.", "each": [{"state": "the surface before", "formula": "Al₃₀As₃₀C₂H₁₇", "forms_relaxed_by_dft": 2, "bonded_neighbours_Å": {"Al8": "C73 1.96, As4 2.46, As20 2.50, As5 2.54", "C73": "H79 1.10, H78 1.10, C74 1.53, Al8 1.96"}, "bader_charges_e": {"Al8": 2.16, "C73": -0.69}, "moments_muB": {"cell": 1.0, "As5": 0.64}, "gap_eV": {"r²SCAN+rVV10": 0.78, "HSE06-D3(BJ)": 1.23}, "band_edges_from_the_vacuum_eV": {"r²SCAN+rVV10": {"highest_filled": -5.72, "lowest_empty": -4.93}, "HSE06-D3(BJ)": {"highest_filled": -5.93, "lowest_empty": -4.7}}, "dipole_e_Å": 0.06, "positions_Å": "As4 1.97 3.96 15.55; As5 5.95 4.33 15.11; Al8 3.78 5.62 15.46; As20 4.01 6.96 13.36; C73 3.99 6.61 17.14; C74 3.99 5.71 18.38; H78 4.92 7.19 17.09; H79 3.18 7.35 17.21"}, {"state": "the surface after", "formula": "Al₃₀As₃₀H₁₂", "forms_relaxed_by_dft": 2, "bonded_neighbours_Å": {"Al8": "As5 2.41, As20 2.41, As4 2.41"}, "bader_charges_e": {"Al8": 1.97}, "gap_eV": {"r²SCAN+rVV10": 1.86, "HSE06-D3(BJ)": 2.21}, "band_edges_from_the_vacuum_eV": {"r²SCAN+rVV10": {"highest_filled": -5.81, "lowest_empty": -3.95}, "HSE06-D3(BJ)": {"highest_filled": -6.01, "lowest_empty": -3.8}}, "dipole_e_Å": 0.06, "positions_Å": "As4 2.01 4.01 15.51; As5 6.01 4.01 15.51; Al8 4.01 5.18 14.85; As20 4.01 7.03 13.29"}, {"state": "C₂H₅ in the gas", "formula": "C₂H₅", "bonded_neighbours_Å": {"C1": "H6 1.08, H7 1.08, C2 1.48"}, "bader_charges_e": {"C1": -0.07}, "moments_muB": {"molecule": 1.0, "C1": 0.74}, "homo_lumo_gap_eV": {"r²SCAN+rVV10": 3.42, "HSE06-D3(BJ)": 4.01}}]}, "run_times": ["relaxations with the learned potential PET-MAD and D3(BJ), 2 runs (72 to 79 atoms): 16 to 34 s each on 8 vCPUs (AMD EPYC).", "r²SCAN+rVV10 relaxation in our DFT code, with the learned potential PET-MAD choosing the steps, 4 runs (72 to 79 atoms): 89 to 1,059 s each on 16 vCPUs (AMD EPYC, AMD EPYC 9755, Intel Xeon, Intel Xeon 6975P-C).", "r²SCAN+rVV10 single point in our DFT code, with a search for lower electronic states, 4 runs (72 to 79 atoms): 76 to 463 s each on 16 vCPUs (AMD EPYC, Intel Xeon).", "rev-vdW-DF2 single point in our DFT code, with a search for lower electronic states, 2 runs (72 to 79 atoms): 73 to 124 s each on 16 vCPUs (AMD EPYC, Intel Xeon).", "RPBE single point in our DFT code, with a search for lower electronic states, 2 runs (72 to 79 atoms): 139 to 184 s each on 16 vCPUs (Intel Xeon).", "HSE06-D3(BJ) single point in our DFT code, with a search for lower electronic states, 2 runs (72 to 79 atoms): 419 to 1,003 s each on 16 vCPUs (AMD EPYC, Intel Xeon).", "ωB97M-V single point in our DFT code, with a search for lower electronic states (72 atoms): 5,268 s on 16 vCPUs (Intel Xeon).", "r²SCAN+rVV10 relaxation of a molecule in our DFT code, with the learned potential PET-MAD choosing the steps (7 atoms): 41 s on 8 vCPUs (AMD EPYC).", "r²SCAN+rVV10 single point of a molecule in our DFT code, with a search for lower electronic states (7 atoms): 25 s on 8 vCPUs (AMD EPYC).", "rev-vdW-DF2 single point of a molecule in our DFT code, with a search for lower electronic states (7 atoms): 16 s on 8 vCPUs (AMD EPYC).", "RPBE single point of a molecule in our DFT code, with a search for lower electronic states (7 atoms): 10 s on 8 vCPUs (AMD EPYC).", "HSE06-D3(BJ) single point of a molecule in our DFT code, with a search for lower electronic states (7 atoms): 13 s on 8 vCPUs (AMD EPYC).", "ωB97M-V single point of a molecule in our DFT code, with a search for lower electronic states (7 atoms): 29 s on 8 vCPUs (AMD EPYC)."]}